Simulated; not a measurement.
{"formula": "BaSe2", "space_group": "C2/c", "property": "orbital make-up of the electronic states", "method": {"name": "r²SCAN+rVV10, with Löwdin's projections of the states", "program": "our DFT code", "known_error": "In our tests on 61 crystals, our DFT code and VASP agreed within 0.05 eV on a centre and 1 point on a share nine times in ten, but another choice of orbitals often changes a share by 10 to 60% of itself, and typically moves a centre by 0.1 eV, or by 0.3 for an early metal's d and 0.7 for a metal's p."}, "notes": ["Our DFT code projects the states on free atoms' orbitals, made orthogonal by Löwdin's method, and our own script averages over energy, so counts and shares are approximate.", "A shell's centre is the mean energy of the middle 80% of its filled states, over all its element's atoms, and its marks are the means around their 10% and 90% points. Its count includes its share of the bonds, so a formally empty shell has one too.", "Energies are from the valence-band top, and states are counted down to −17 eV. A shell may have gaps between its marks, so its centre is a mean and needn't be a level. Weight in a distant band can pull a mark far out, and the centre too.", "The shares of the highest filled and the lowest empty state are means over any states that are degenerate with them. Those within 0.3 eV can differ, since a flatter band nearby can outweigh that state.", "The rest of the states lies in shells that aren't named, such as most elements' outer s, or in no orbital, as between the atoms. Most metals' empty p shells aren't projected on, so their neighbours' counts and shares take in part of that weight.", "The empty d shell of Ba is projected on for the shares, and not for the counts.", "The d shell of Ba is wide enough to take in part of the neighbours' states, so its weight in the filled states can be too high.", "These states are calculated without spin–orbit coupling, which would split Ba 5p and Se 4p."], "caution": "The crystal's structure or ground state is in some doubt; see the notes after the results.", "values": {"filled_shells": {"Ba 5p": {"electrons_per_atom": 6.0, "centre_eV": -12.36, "lower_mark_eV": -13.0, "upper_mark_eV": -11.6}, "Se 4p": {"electrons_per_atom": 4.8, "centre_eV": -2.0, "lower_mark_eV": -4.9, "upper_mark_eV": -0.4}}, "shares_within_0.3_eV_of_the_valence_band_top_percent": {"Se 4p": 89, "Ba 5d": 8, "the rest": 2}, "shares_within_0.3_eV_of_the_conduction_band_bottom_percent": {"Se 4p": 76, "Ba 5d": 9, "the rest": 14}, "shares_of_the_highest_filled_state_percent": {"Se 4p": 89, "Ba 5d": 10, "the rest": 1}, "shares_of_the_lowest_empty_state_percent": {"Se 4p": 74, "Ba 5d": 13, "the rest": 13}}, "structure": {"cell": {"a": 9.774, "b": 4.917, "c": 9.314, "beta": 117.89}, "sites": [["Ba", "4e", 0, 0.128, 0.25], ["Se", "8f", 0.1567, 0.3711, 0.0271]], "relaxed_in": "r²SCAN+rVV10", "starting_structure": "a measured one from the Crystallography Open Database"}, "ground_state": {"method": "r²SCAN+rVV10", "program": "our DFT code", "energy_above_hull_meV_per_atom": 11, "magnetic_order": "none"}, "notes_on_the_results": {"notes": ["The highest energy at which Ba 5p holds most of the states is −11.71 eV, and the next band begins 0.35 eV above that.", "The remaining notes are on the crystal's structure and ground state.", "Only estimates put some other structures of this formula higher, so one may still be lower. They rest partly on a stored DFT result in our DFT code's r²SCAN, shifted by a fit to the scale of our DFT code's r²SCAN+rVV10, and partly on a structure that a learned potential relaxed, and DFT didn't.", "At its size, the gap in r²SCAN+rVV10 is typically 20 to 40% too narrow, by our tests, and can be under half the real one."]}, "run_times": {"this_property": ["Our DFT code, r²SCAN+rVV10 single point with density of states, 2 runs (6 atoms, 6×6×6 k-mesh, 13×13×13 k-mesh for the density of states): 19 to 49 s each on 16 vCPUs.", "Of these, the runs added for the analysis of the shells used 5.1 vCPU-minutes.", "Of these, the runs added for the analysis of the band edges used 13 vCPU-minutes."]}}